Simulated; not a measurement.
{"material": "Co(0001) on Sc₂O₃(110) (bixbyite structure)", "family": "metal films on oxides and halides", "design": {"metal": "Co(0001)", "substrate": "Sc2O3(110)"}, "interface": "Co(0001) on Sc₂O₃(110) (bixbyite structure)", "metal_structure": "hcp", "model": "A clean film on a clean face, at 0 K. It is strained to a common cell with at least six of its atoms to a layer, and never to a smaller one or a multiple of that, even where the two lattices match, so it usually meets the face at many different sites. The work of adhesion is the work to part them, or twice the metal's surface energy if that is less. The contact angle follows from it by the Young–Dupré equation.", "method": "r²SCAN+rVV10 with PAW at 450 eV, in the DFT code. The learned potential PET-MAD searched for the face's reconstruction and the film's placing, and DFT relaxed the lowest that it found, with the ceramic's lower half held and the film's outer layers rigid. There is no dipole correction. Each material's crystal and surface energy, and an insulator's band edges, were calculated once beforehand, and aren't among this design's timed runs.", "check_against_measurements": {"summary": "The work of adhesion was compared with published wetting, mostly read at second hand (Harding 1970, Ogino 1973, Li 1992, Gladkikh 2015, and others). Nearly all is of liquid drops, whose works were divided by 0.78, the median ratio of the liquids' measured tensions to the calculated surface energies. On 46 pairs, changes were 0.73 J/m² off, against 0.84 for predicting none, but changes of substrate alone were no better than predicting none, and Fe, Co and Ni on silica came out about 1 J/m² too low. So the least change is supported only for a change of metal. A single contact angle, fitted to all pairs, does better, at 0.60. Pairs that reacted in the laboratory were left out, though some are allowed here, such as Ti on MgO. The angle was not scored, and the height and the barrier are unchecked. Three pairs that were found later, on Y₂O₃ and BaTiO₃, were missed by 0.4 to 0.6 J/m², and leave those figures nearly as they are. Only 16 of the listed crystals were compared, so the rest are unchecked, as are films of Sb, Bi and compounds.", "properties": {"work of adhesion": {"bar": "missed, with an error in a change of 0.73 J/m² where at most 0.45 was allowed, and 73% of signs right where 80% were needed", "least_change_taken_as_resolved": "0.8 J/m²"}}, "failed": {"a work of adhesion's change between two substrates": "an error in a change of 0.68 J/m², against a bar of 0.45 and 0.60 for predicting no change"}}, "warnings": ["The pair was screened for reactions by a potential with no spin, which can miss this metal's."], "work_of_adhesion_J_per_m2": 1.3, "work_to_part_J_per_m2": 1.3, "work_to_part_before_sides_relax_J_per_m2": 1.86, "work_to_part_by_PET_MAD_J_per_m2": 1.41, "given_back_as_sides_relax_J_per_m2": {"film": 0.35, "ceramic": 0.22}, "contact_angle_degrees": 119, "metal_surface_energy_J_per_m2": 2.55, "ceramic_surface_energy_mean_of_both_faces_J_per_m2": 1.65, "first_layer_above_highest_ceramic_atom_angstrom": 1.8, "first_layer_to_nearest_ceramic_atom": {"Co–Sc": {"least_angstrom": 2.64, "mean_angstrom": 2.96, "film_atoms": 26, "film_atoms_near_the_least": 15, "near_means_within_angstrom": 0.35}, "Co–O": {"least_angstrom": 1.96, "mean_angstrom": 2.67, "film_atoms": 26, "film_atoms_near_the_least": 11, "near_means_within_angstrom": 0.35}}, "in_the_top_angstrom_of_a_cell_of_the_bare_face": "6 O and 4 Sc", "area_angstrom2": 136.2, "film_principal_strains": [0.0204, -0.0241], "angle_as_laid_between_film_shortest_in_plane_bond_and_face_shortest_repeat_degrees": 22.0, "k_mesh": [3, 2, 1], "electron_barrier_with_HSE06_edges_eV": 2.32, "ceramic_HSE06_gap_on_its_mesh_eV": 5.7, "barrier_range_over_the_middle_atoms_eV": 0.35, "barrier_definition": "The bulk's HSE06 conduction edge, lined up on the electrostatic potential at the slab's middle atoms, less the slab's r²SCAN+rVV10 Fermi level. The range is the span of those atoms' line-ups. That span is between single sites of a thin, relaxed slab, and isn't the mean's error. In 173 test designs the innermost atoms alone moved the mean by at most about 0.25 eV.", "bulk_HSE06_and_r2SCAN_edges_seconds_on_16_CPUs": 738, "structure_relaxed_by_PET_MAD": {"cell_angstrom": [[8.498, 0.0, 0.0], [2.833, 16.025, 0.0], [0.0, 0.0, 31.362]], "elements": ["Sc", "Sc", "O", "O", "O", "O", "O", "O", "Sc", "Sc", "Sc", "Sc", "O", "O", "O", "O", "O", "O", "Sc", "Sc", "O", "O", "Sc", "Sc", "O", "O", "O", "O", "Sc", "Sc", "Sc", "Sc", "O", "O", "O", "O", "Sc", "Sc", "O", "O", "Sc", "Sc", "O", "O", "O", "O", "O", "O", "Sc", "Sc", "Sc", "Sc", "O", "O", "O", "O", "O", "O", "Sc", "Sc", "O", "O", "Sc", "Sc", "O", "O", "O", "O", "Sc", "Sc", "Sc", "Sc", "O", "O", "O", "O", "Sc", "Sc", "O", "O", "Sc", "Sc", "O", "O", "O", "O", "O", "O", "Sc", "Sc", "Sc", "Sc", "O", "O", "O", "O", "O", "O", "Sc", "Sc", "O", "O", "Sc", "Sc", "O", "O", "O", "O", "Sc", "Sc", "Sc", "Sc", "O", "O", "O", "O", "Sc", "Sc", "O", "O", "Sc", "Sc", "O", "O", "O", "O", "O", "O", "Sc", "Sc", "Sc", "Sc", "O", "O", "O", "O", "O", "O", "Sc", "Sc", "O", "O", "Sc", "Sc", "O", "O", "O", "O", "Sc", "Sc", "Sc", "Sc", "O", "O", "O", "O", "Sc", "Sc", "O", "O", "Co", "Co", "Co", "Co", "Co", "Co", "Co", "Co", "Co", "Co", "Co", "Co", "Co", "Co", "Co", "Co", "Co", "Co", "Co", "Co", "Co", "Co", "Co", "Co", "Co", "Co", "Co", "Co", "Co", "Co", "Co", "Co", "Co", "Co", "Co", "Co", "Co", "Co", "Co", "Co", "Co", "Co", "Co", "Co", "Co", "Co", "Co", "Co", "Co", "Co", "Co", "Co", "Co", "Co", "Co", "Co", "Co", "Co", "Co", "Co", "Co", "Co", "Co", "Co", "Co", "Co", "Co", "Co", "Co", "Co", "Co", "Co", "Co", "Co", "Co", "Co", "Co", "Co", "Co", "Co", "Co", "Co", "Co", "Co", "Co", "Co", "Co", "Co", "Co", "Co", "Co", "Co", "Co", "Co", "Co", "Co", "Co", "Co", "Co", "Co", "Co", "Co", "Co", "Co"], "positions_angstrom": [[1.056, 5.086, 5.617], [6.721, 13.098, 5.617], [5.356, 1.201, 5.5], [2.523, 9.213, 5.5], [4.778, 6.732, 5.508], [10.444, 14.744, 5.508], [8.932, 7.026, 5.58], [6.099, 15.039, 5.58], [4.031, 2.662, 5.794], [9.697, 10.674, 5.794], [6.845, 6.725, 5.796], [4.013, 14.737, 5.796], [0.856, 0.672, 5.874], [6.522, 8.684, 5.874], [7.66, 4.728, 5.83], [4.827, 12.741, 5.83], [2.112, 3.327, 5.669], [7.778, 11.339, 5.669], [7.277, 0.722, 5.96], [4.444, 8.734, 5.96], [4.845, 3.979, 7.0], [10.511, 11.991, 7.0], [1.596, 7.855, 7.01], [7.261, 15.867, 7.01], [2.138, 5.746, 7.156], [7.804, 13.758, 7.156], [7.808, 2.316, 7.304], [4.976, 10.328, 7.304], [4.238, 5.977, 7.326], [9.903, 13.99, 7.326], [1.361, 2.012, 7.245], [7.027, 10.024, 7.245], [3.474, 1.665, 7.42], [9.14, 9.677, 7.42], [6.303, 6.198, 7.683], [3.47, 14.211, 7.683], [6.873, 4.112, 7.621], [4.04, 12.124, 7.621], [3.655, 7.965, 7.674], [9.321, 15.977, 7.674], [4.021, 3.147, 8.888], [9.687, 11.16, 8.888], [0.818, 0.73, 8.933], [6.483, 8.743, 8.933], [9.319, 7.304, 8.915], [6.487, 15.316, 8.915], [1.894, 3.238, 8.996], [7.559, 11.25, 8.996], [1.614, 5.288, 9.134], [7.28, 13.3, 9.134], [7.296, 1.279, 9.107], [4.464, 9.291, 9.107], [8.089, 4.862, 9.195], [5.256, 12.874, 9.195], [3.776, 5.174, 9.267], [9.442, 13.186, 9.267], [6.062, 3.002, 9.269], [3.229, 11.015, 9.269], [7.292, 6.878, 9.362], [4.459, 14.89, 9.362], [6.336, 0.096, 10.507], [3.503, 8.108, 10.507], [1.61, 1.864, 10.559], [7.275, 9.876, 10.559], [3.761, 2.042, 10.587], [9.427, 10.054, 10.587], [6.078, 5.863, 10.77], [3.245, 13.876, 10.77], [7.081, 16.023, 10.808], [9.914, 8.01, 10.808], [7.076, 4.009, 10.836], [4.243, 12.021, 10.836], [8.086, 2.149, 10.91], [5.254, 10.161, 10.91], [1.897, 5.97, 11.083], [7.562, 13.982, 11.083], [4.046, 6.153, 11.085], [9.712, 14.165, 11.085], [7.829, 7.912, 11.157], [4.996, 15.924, 11.157], [6.885, 1.145, 12.318], [4.037, 9.162, 12.313], [8.074, 4.999, 12.433], [5.244, 13.001, 12.429], [1.91, 2.812, 12.41], [7.566, 10.822, 12.42], [6.08, 3.138, 12.496], [3.234, 11.152, 12.491], [6.876, 6.726, 12.566], [4.06, 14.735, 12.559], [4.05, 2.718, 12.569], [9.703, 10.728, 12.58], [3.762, 4.773, 12.68], [9.432, 12.785, 12.682], [4.852, 0.727, 12.729], [1.997, 8.742, 12.744], [4.839, 7.285, 12.755], [10.52, 15.296, 12.748], [1.614, 4.866, 12.824], [7.281, 12.878, 12.827], [4.891, 16.009, 13.987], [7.668, 8.004, 14.001], [7.283, 3.861, 14.06], [4.43, 11.876, 14.069], [7.812, 1.78, 14.088], [4.948, 9.806, 14.076], [2.165, 6.338, 14.267], [7.859, 14.342, 14.264], [1.418, 1.996, 14.255], [7.049, 10.01, 14.27], [4.242, 5.997, 14.306], [9.933, 14.017, 14.296], [6.325, 5.674, 14.418], [3.516, 13.696, 14.407], [3.514, 2.238, 14.596], [9.138, 10.253, 14.626], [4.071, 0.146, 14.528], [9.672, 8.152, 14.531], [0.831, 3.997, 14.612], [6.488, 12.026, 14.627], [6.828, 7.124, 15.839], [4.078, 15.153, 15.804], [3.661, 4.722, 15.982], [9.349, 12.755, 15.976], [6.446, 3.284, 15.926], [3.545, 11.297, 15.924], [4.689, 7.228, 15.963], [10.447, 15.265, 15.942], [7.289, 1.267, 16.076], [4.363, 9.263, 16.035], [1.618, 5.29, 16.075], [7.314, 13.293, 16.078], [5.247, 0.868, 16.166], [2.326, 8.87, 16.186], [0.986, 1.174, 16.142], [6.54, 9.163, 16.136], [8.85, 6.973, 16.211], [6.106, 15.001, 16.209], [4.452, 2.85, 16.357], [10.055, 10.861, 16.403], [9.145, 4.092, 17.338], [6.323, 12.084, 17.337], [4.423, 5.875, 17.565], [10.182, 13.923, 17.518], [6.505, 6.061, 17.692], [3.835, 14.106, 17.626], [3.321, 1.904, 17.812], [8.812, 9.834, 17.833], [7.148, 4.06, 17.702], [4.311, 12.062, 17.751], [7.012, 15.997, 17.721], [9.798, 7.968, 17.721], [2.405, 6.247, 17.887], [8.255, 14.388, 17.884], [7.676, 1.957, 17.998], [4.67, 9.924, 17.962], [1.257, 2.253, 17.811], [6.787, 10.208, 17.822], [5.031, 3.944, 18.326], [2.183, 11.994, 18.329], [7.982, 2.086, 19.887], [10.282, 3.397, 20.158], [10.524, 5.932, 19.779], [10.597, 8.355, 20.146], [10.676, 10.822, 19.926], [10.723, 13.172, 19.981], [10.791, 15.685, 20.008], [12.179, 2.0, 19.761], [12.47, 4.526, 19.932], [12.639, 7.155, 20.052], [12.804, 9.596, 19.815], [12.846, 12.052, 20.263], [12.796, 14.451, 19.562], [10.099, 0.852, 20.093], [14.458, 3.393, 19.988], [14.842, 6.01, 19.742], [14.847, 8.356, 20.05], [14.884, 10.826, 20.225], [14.927, 13.256, 20.01], [14.958, 15.668, 20.168], [8.318, 4.642, 20.081], [16.906, 7.131, 20.057], [17.051, 9.591, 19.797], [16.975, 12.025, 20.065], [17.049, 14.484, 19.802], [14.364, 0.904, 20.031], [8.715, 0.908, 21.917], [10.964, 2.112, 21.924], [11.11, 4.672, 21.872], [11.188, 7.041, 21.932], [11.337, 9.588, 21.891], [11.333, 11.982, 21.984], [11.502, 14.428, 21.832], [13.019, 0.936, 21.906], [13.078, 3.336, 21.919], [13.283, 5.809, 21.855], [13.36, 8.313, 21.908], [13.45, 10.707, 21.998], [13.615, 13.305, 21.949], [13.592, 15.657, 21.965], [15.179, 2.158, 21.89], [15.308, 4.622, 21.864], [15.406, 7.019, 21.897], [15.59, 9.51, 21.934], [15.664, 12.039, 21.969], [15.764, 14.438, 21.921], [8.83, 3.324, 21.929], [9.054, 5.846, 21.915], [9.105, 8.319, 21.921], [9.227, 10.737, 21.881], [17.834, 13.27, 21.883], [17.887, 15.668, 21.885], [8.122, 2.154, 23.858], [10.301, 3.387, 23.858], [10.41, 5.852, 23.858], [10.519, 8.318, 23.858], [10.628, 10.783, 23.858], [10.737, 13.248, 23.858], [10.846, 15.714, 23.858], [12.372, 2.154, 23.858], [12.48, 4.62, 23.858], [12.589, 7.085, 23.858], [12.698, 9.55, 23.858], [12.807, 12.016, 23.858], [12.916, 14.481, 23.858], [10.192, 0.922, 23.858], [14.55, 3.387, 23.858], [14.66, 5.852, 23.858], [14.768, 8.318, 23.858], [14.877, 10.783, 23.858], [14.986, 13.248, 23.858], [15.095, 15.714, 23.858], [8.231, 4.62, 23.858], [16.838, 7.085, 23.858], [16.948, 9.55, 23.858], [17.056, 12.016, 23.858], [17.165, 14.481, 23.858], [14.442, 0.922, 23.858], [8.776, 0.922, 25.862], [10.955, 2.154, 25.862], [11.064, 4.62, 25.862], [11.173, 7.085, 25.862], [11.282, 9.55, 25.862], [11.391, 12.016, 25.862], [11.5, 14.481, 25.862], [13.025, 0.922, 25.862], [13.134, 3.387, 25.862], [13.243, 5.852, 25.862], [13.352, 8.318, 25.862], [13.461, 10.783, 25.862], [13.57, 13.248, 25.862], [13.679, 15.714, 25.862], [15.204, 2.154, 25.862], [15.313, 4.62, 25.862], [15.422, 7.085, 25.862], [15.531, 9.55, 25.862], [15.64, 12.016, 25.862], [15.749, 14.481, 25.862], [8.885, 3.387, 25.862], [8.994, 5.852, 25.862], [9.103, 8.318, 25.862], [9.212, 10.783, 25.862], [17.819, 13.248, 25.862], [17.928, 15.714, 25.862]]}, "structure_relaxed_by_DFT": {"cell_angstrom": [[8.498, 0.0, 0.0], [2.833, 16.025, 0.0], [0.0, 0.0, 31.362]], "elements": ["Sc", "Sc", "O", "O", "O", "O", "O", "O", "Sc", "Sc", "Sc", "Sc", "O", "O", "O", "O", "O", "O", "Sc", "Sc", "O", "O", "Sc", "Sc", "O", "O", "O", "O", "Sc", "Sc", "Sc", "Sc", "O", "O", "O", "O", "Sc", "Sc", "O", "O", "Sc", "Sc", "O", "O", "O", "O", "O", "O", "Sc", "Sc", "Sc", "Sc", "O", "O", "O", "O", "O", "O", "Sc", "Sc", "O", "O", "Sc", "Sc", "O", "O", "O", "O", "Sc", "Sc", "Sc", "Sc", "O", "O", "O", "O", "Sc", "Sc", "O", "O", "Sc", "Sc", "O", "O", "O", "O", "O", "O", "Sc", "Sc", "Sc", "Sc", "O", "O", "O", "O", "O", "O", "Sc", "Sc", "O", "O", "Sc", "Sc", "O", "O", "O", "O", "Sc", "Sc", "Sc", "Sc", "O", "O", "O", "O", "Sc", "Sc", "O", "O", "Sc", "Sc", "O", "O", "O", "O", "O", "O", "Sc", "Sc", "Sc", "Sc", "O", "O", "O", "O", "O", "O", "Sc", "Sc", "O", "O", "Sc", "Sc", "O", "O", "O", "O", "Sc", "Sc", "Sc", "Sc", "O", "O", "O", "O", "Sc", "Sc", "O", "O", "Co", "Co", "Co", "Co", "Co", "Co", "Co", "Co", "Co", "Co", "Co", "Co", "Co", "Co", "Co", "Co", "Co", "Co", "Co", "Co", "Co", "Co", "Co", "Co", "Co", "Co", "Co", "Co", "Co", "Co", "Co", "Co", "Co", "Co", "Co", "Co", "Co", "Co", "Co", "Co", "Co", "Co", "Co", "Co", "Co", "Co", "Co", "Co", "Co", "Co", "Co", "Co", "Co", "Co", "Co", "Co", "Co", "Co", "Co", "Co", "Co", "Co", "Co", "Co", "Co", "Co", "Co", "Co", "Co", "Co", "Co", "Co", "Co", "Co", "Co", "Co", "Co", "Co", "Co", "Co", "Co", "Co", "Co", "Co", "Co", "Co", "Co", "Co", "Co", "Co", "Co", "Co", "Co", "Co", "Co", "Co", "Co", "Co", "Co", "Co", "Co", "Co", "Co", "Co"], "positions_angstrom": [[1.056, 5.086, 5.617], [6.721, 13.098, 5.617], [5.356, 1.201, 5.5], [2.523, 9.213, 5.5], [4.778, 6.732, 5.508], [10.444, 14.744, 5.508], [8.932, 7.026, 5.58], [6.099, 15.039, 5.58], [4.031, 2.662, 5.794], [9.697, 10.674, 5.794], [6.845, 6.725, 5.796], [4.013, 14.737, 5.796], [0.856, 0.672, 5.874], [6.522, 8.684, 5.874], [7.66, 4.728, 5.83], [4.827, 12.741, 5.83], [2.112, 3.327, 5.669], [7.778, 11.339, 5.669], [7.277, 0.722, 5.96], [4.444, 8.734, 5.96], [4.845, 3.979, 7.0], [10.511, 11.991, 7.0], [1.596, 7.855, 7.01], [7.261, 15.867, 7.01], [2.138, 5.746, 7.156], [7.804, 13.758, 7.156], [7.808, 2.316, 7.304], [4.976, 10.328, 7.304], [4.238, 5.977, 7.326], [9.903, 13.99, 7.326], [1.361, 2.012, 7.245], [7.027, 10.024, 7.245], [3.474, 1.665, 7.42], [9.14, 9.677, 7.42], [6.303, 6.198, 7.683], [3.47, 14.211, 7.683], [6.873, 4.112, 7.621], [4.04, 12.124, 7.621], [3.655, 7.965, 7.674], [9.321, 15.977, 7.674], [4.021, 3.147, 8.888], [9.687, 11.16, 8.888], [0.818, 0.73, 8.933], [6.483, 8.743, 8.933], [9.319, 7.304, 8.915], [6.487, 15.316, 8.915], [1.894, 3.238, 8.996], [7.559, 11.25, 8.996], [1.614, 5.288, 9.134], [7.28, 13.3, 9.134], [7.296, 1.279, 9.107], [4.464, 9.291, 9.107], [8.089, 4.862, 9.195], [5.256, 12.874, 9.195], [3.776, 5.174, 9.267], [9.442, 13.186, 9.267], [6.062, 3.002, 9.269], [3.229, 11.015, 9.269], [7.292, 6.878, 9.362], [4.459, 14.89, 9.362], [6.336, 0.096, 10.507], [3.503, 8.108, 10.507], [1.61, 1.864, 10.559], [7.275, 9.876, 10.559], [3.761, 2.042, 10.587], [9.427, 10.054, 10.587], [6.078, 5.863, 10.77], [3.245, 13.876, 10.77], [7.081, 16.023, 10.808], [9.914, 8.01, 10.808], [7.076, 4.009, 10.836], [4.243, 12.021, 10.836], [8.086, 2.149, 10.91], [5.254, 10.161, 10.91], [1.897, 5.97, 11.083], [7.562, 13.982, 11.083], [4.046, 6.153, 11.085], [9.712, 14.165, 11.085], [7.829, 7.912, 11.157], [4.996, 15.924, 11.157], [6.879, 1.144, 12.32], [4.033, 9.16, 12.311], [8.082, 4.994, 12.416], [5.252, 13.006, 12.411], [1.901, 2.811, 12.404], [7.563, 10.824, 12.403], [6.074, 3.138, 12.483], [3.233, 11.154, 12.477], [6.873, 6.719, 12.57], [4.053, 14.731, 12.566], [4.045, 2.714, 12.575], [9.703, 10.727, 12.585], [3.761, 4.768, 12.666], [9.433, 12.784, 12.669], [4.849, 0.72, 12.72], [2.003, 8.733, 12.732], [4.837, 7.282, 12.744], [10.517, 15.298, 12.739], [1.614, 4.865, 12.832], [7.284, 12.876, 12.834], [4.878, 16.012, 13.978], [7.676, 7.994, 13.98], [7.288, 3.853, 14.054], [4.445, 11.872, 14.058], [7.819, 1.775, 14.062], [4.966, 9.796, 14.041], [2.161, 6.333, 14.257], [7.849, 14.344, 14.252], [1.417, 1.996, 14.264], [7.062, 10.003, 14.26], [4.238, 5.994, 14.3], [9.925, 14.017, 14.298], [6.32, 5.66, 14.385], [3.512, 13.69, 14.385], [3.511, 2.234, 14.575], [9.141, 10.245, 14.587], [4.056, 0.141, 14.527], [9.674, 8.152, 14.531], [0.826, 3.998, 14.62], [6.491, 12.016, 14.615], [6.824, 7.104, 15.826], [4.059, 15.144, 15.804], [3.663, 4.711, 15.951], [9.344, 12.743, 15.925], [6.459, 3.273, 15.895], [3.576, 11.289, 15.877], [4.687, 7.222, 15.93], [10.431, 15.256, 15.929], [7.293, 1.267, 16.068], [4.378, 9.257, 16.002], [1.622, 5.299, 16.093], [7.312, 13.298, 16.093], [5.25, 0.858, 16.144], [2.341, 8.873, 16.162], [0.954, 1.174, 16.137], [6.545, 9.157, 16.113], [8.862, 6.994, 16.21], [6.094, 15.011, 16.201], [4.452, 2.843, 16.35], [10.063, 10.862, 16.396], [9.168, 4.076, 17.367], [6.315, 12.067, 17.329], [4.44, 5.836, 17.52], [10.173, 13.876, 17.488], [6.506, 5.997, 17.548], [3.814, 14.053, 17.555], [3.262, 1.848, 17.705], [8.806, 9.839, 17.741], [7.139, 4.038, 17.676], [4.277, 12.028, 17.701], [7.05, 15.986, 17.678], [9.809, 7.99, 17.692], [2.454, 6.305, 17.822], [8.239, 14.352, 17.816], [7.641, 1.961, 17.992], [4.692, 9.92, 17.91], [1.223, 2.22, 17.822], [6.789, 10.204, 17.783], [5.024, 3.878, 18.269], [2.174, 11.954, 18.2], [8.031, 2.14, 20.02], [10.32, 3.469, 20.25], [10.528, 5.968, 19.802], [10.661, 8.463, 20.272], [10.69, 10.845, 19.982], [10.714, 13.188, 20.106], [10.791, 15.693, 20.142], [12.241, 2.104, 19.674], [12.504, 4.612, 20.05], [12.67, 7.172, 20.189], [12.802, 9.614, 19.804], [12.864, 12.079, 20.344], [12.831, 14.496, 19.572], [10.119, 0.859, 20.208], [14.486, 3.43, 20.104], [14.772, 5.976, 19.913], [14.855, 8.371, 20.181], [14.917, 10.868, 20.313], [14.907, 13.294, 20.121], [14.942, 15.728, 20.254], [8.327, 4.699, 20.193], [16.971, 7.148, 20.192], [17.016, 9.554, 19.851], [17.024, 12.041, 20.172], [17.074, 14.531, 19.85], [14.352, 0.931, 20.175], [8.725, 0.9, 22.083], [10.969, 2.109, 22.061], [11.087, 4.633, 22.067], [11.183, 7.026, 22.068], [11.35, 9.566, 22.101], [11.351, 11.969, 22.108], [11.518, 14.428, 21.986], [13.003, 0.924, 22.076], [13.096, 3.332, 22.015], [13.284, 5.799, 22.017], [13.377, 8.311, 22.073], [13.457, 10.71, 22.12], [13.593, 13.274, 22.115], [13.621, 15.653, 22.124], [15.191, 2.136, 22.06], [15.323, 4.59, 22.018], [15.424, 7.013, 22.056], [15.6, 9.512, 22.091], [15.664, 12.022, 22.143], [15.788, 14.473, 22.049], [8.856, 3.312, 22.083], [9.045, 5.823, 22.093], [9.13, 8.309, 22.092], [9.235, 10.731, 21.984], [17.813, 13.26, 22.017], [17.9, 15.665, 22.056], [8.129, 2.199, 24.116], [10.308, 3.432, 24.116], [10.417, 5.897, 24.116], [10.526, 8.362, 24.116], [10.635, 10.828, 24.116], [10.744, 13.293, 24.116], [10.853, 15.758, 24.116], [12.378, 2.199, 24.116], [12.487, 4.664, 24.116], [12.596, 7.13, 24.116], [12.705, 9.595, 24.116], [12.814, 12.06, 24.116], [12.923, 14.526, 24.116], [10.199, 0.966, 24.116], [14.557, 3.432, 24.116], [14.666, 5.897, 24.116], [14.775, 8.362, 24.116], [14.884, 10.828, 24.116], [14.993, 13.293, 24.116], [15.102, 15.758, 24.116], [8.238, 4.664, 24.116], [16.845, 7.13, 24.116], [16.954, 9.595, 24.116], [17.063, 12.06, 24.116], [17.172, 14.526, 24.116], [14.448, 0.966, 24.116], [8.783, 0.966, 26.12], [10.962, 2.199, 26.12], [11.071, 4.664, 26.12], [11.18, 7.13, 26.12], [11.288, 9.595, 26.12], [11.398, 12.06, 26.12], [11.506, 14.526, 26.12], [13.032, 0.966, 26.12], [13.141, 3.432, 26.12], [13.25, 5.897, 26.12], [13.359, 8.362, 26.12], [13.468, 10.828, 26.12], [13.576, 13.293, 26.12], [13.686, 15.758, 26.12], [15.211, 2.199, 26.12], [15.32, 4.664, 26.12], [15.429, 7.13, 26.12], [15.538, 9.595, 26.12], [15.647, 12.06, 26.12], [15.756, 14.526, 26.12], [8.892, 3.432, 26.12], [9.0, 5.897, 26.12], [9.11, 8.362, 26.12], [9.218, 10.828, 26.12], [17.826, 13.293, 26.12], [17.935, 15.758, 26.12]]}, "notes_on_the_results": {"warnings": ["The ceramic's top, from which the height is taken, is at its highest O, and 0.21 Å above the bare face's. Of the atoms in its outer 1 Å, 2 of 12 O have risen by 0.14 to 0.21 Å and 3 of 12 O have sunk by 0.11 to 0.15 Å. The rest have kept their heights within 0.1 Å."]}, "run_times": ["search of a film's placings with PET-MAD (264 atoms): 352 s on 16 vCPUs (AMD EPYC).", "r²SCAN+rVV10 relaxation of a slab, 3 runs (104 to 264 atoms): 180 to 2,885 s each on 60 vCPUs (AMD EPYC, Intel Xeon).", "r²SCAN+rVV10 relaxation of a slab, 2 runs (160 atoms): 142 to 906 s each on 16 vCPUs (AMD EPYC, Intel Xeon).", "r²SCAN+rVV10 levels of a slab (264 atoms): 378 s on 60 vCPUs (AMD EPYC)."]}